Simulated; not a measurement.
{"formula": "RbKGa3", "space_group": "I4/mmm", "property": "Bader charges", "method": {"name": "r²SCAN, with Bader's analysis of the density", "program": "our DFT code", "known_error": "In our tests on over 100 crystals, our DFT code's and VASP's mean charges of an element differed by 0.01 e in the median, and by about 0.3 e at most, in perchlorates, where our DFT code's match a calculation with all the electrons."}, "notes": ["Sites are numbered by element in the order of the structure's list, and are given only where an element's atoms differ by 0.05 e or more.", "A Bader charge is not an oxidation state: in a salt it's usually smaller, and in an alloy it also counts how the atoms share the space.", "Our own script averages the atoms' charges, and gives any maximum of the density on a bond between two like atoms of a non-metal or metalloid to those atoms."], "caution": "The crystal's structure or ground state is in some doubt; see the notes after the results.", "structure": {"cell": {"a": 6.142, "c": 15.095}, "sites": [["Rb", "4d", 0, 0.5, 0.25], ["K", "4e", 0, 0, 0.3926], ["Ga", "4e", 0, 0, 0.1344], ["Ga", "8i", 0.294, 0, 0]], "relaxed_in": "r²SCAN", "starting_structure": "a calculated one from the Open Quantum Materials Database"}, "values": {"mean_charges_e": {"Rb": 0.67, "K": 0.75, "Ga": -0.47}, "charges_of_unlike_sites_e": {"Ga1": -0.64, "Ga2": -0.39}, "mean_basin_volumes_Å3": {"Rb": 30.2, "K": 23.3, "Ga": 29.6}}, "ground_state": {"method": "r²SCAN", "program": "our DFT code", "energy_above_hull_meV_per_atom": 6, "magnetic_order": "none"}, "notes_on_the_results": {"notes": ["The remaining notes are on the crystal's structure and ground state.", "In r²SCAN, a gap as narrow as this crystal's is often half the real one, or less."]}, "run_times": {"this_property": ["Our DFT code, r²SCAN single point with Bader charges (10 atoms, 147 k-points): 23 s on 4 vCPUs (Intel Xeon)."]}}